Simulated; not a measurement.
{"molecule": "CoCp(C4H6)", "what": "The cross section and rate for the ionisation of (butadiene)(cyclopentadienyl)cobalt by electrons, with its polarisability, in the gas", "formula": "C9H11Co", "ligands": {"Cp": "cyclopentadienyl", "C4H6": "butadiene"}, "about": "Each species is calculated as one molecule in vacuum, in its lowest form found. Molecules are chosen to fill series, and some have never been made.", "series": ["The ions of MCp(C4H6), in the gas", "The ions of Co(C4H6)X, in the gas", "The ions of CoCpL (L neutral), in the gas"], "method": {"structure": "The lowest form found of the neutral, a singlet, from starts that the learned potential OrbMol-v2 proposed. It was relaxed in ωB97X-D3(BJ), in PySCF.", "cross_section": "The binary-encounter-Bethe (BEB) model of Kim and Rudd (Phys. Rev. A 50, 3954), a formula with no fitted constant, on the binding and kinetic energies of Hartree–Fock orbitals from PySCF 2.15.1. Those are in def2-TZVP. The level with the largest share (42%) of the orbital that ωB97X-D3(BJ)'s ion lacks is moved to ωB97M-V's vertical ionisation energy, as is any that lies above that, and the others keep Hartree–Fock's energies, which are often too deep. The rates depend strongly on those levels, so they're rougher than the peak. It's the total over all the ions that a collision gives, but leaves out excitation followed by autoionisation. Orbitals of like energies are listed together. Atoms beyond Ne have that basis uncontracted, and SBKJC core potentials, after Huo and Kim (Chem. Phys. Lett. 319, 576). Ionisation from those cores is left out.", "on_G₀W₀'s_levels": "The same sum, on ωB97X-D3(BJ)'s orbitals in that basis, with their binding energies from PySCF's G₀W₀ (density-fitted, by analytic continuation), and with no level moved. Each estimates a band of the photoelectron spectrum, without spin–orbit coupling, though beyond about 20 eV a real band often breaks up into satellites. Levels that DFT puts deeper than 40 eV only keep DFT's energies, and are marked so. A level's make-up is Löwdin's, in the free atoms' orbitals.", "dipole_and_polarisability": "ωB97M-V without its VV10 term, in PySCF, with all electrons in x2c-TZVPPall and diffuse functions. The polarisability is the electronic part alone, from the dipole in small static fields."}, "checks_against_measurements": ["On 1 measured peak cross section of a transition metal's compound, BEB on Hartree–Fock's levels is off by 0.30 Å² (2.0%), but that is too few to judge. BEB on G₀W₀'s levels is off by 9.7%.", "The rates, and the cross sections away from the peak, aren't checked.", "On 23 measured first photoelectron bands of transition metals' compounds (mostly closed shells), G₀W₀ is off by a mean of 0.25 eV (2.6%) and at most 0.7 eV, which passes the limit of 5% that was set beforehand. Their deeper levels aren't checked.", "On 16 measured polarisabilities (of hydrides, halides, three metallocenes and OsO4), ωB97M-V is off by a mean of 0.31 Å³ (3.6%), which passes the limit of 6% that was set beforehand, as do its trends. It had no case like this one, so this counts as unchecked."], "doubts": ["Some of these results are doubtful; see the notes after them."], "vertical_ionisation_energy_eV": {"ωB97M-V": 6.81, "PBE0-D3(BJ)": 6.69, "r²SCAN-D4": 6.79, "B2GP-PLYP-D3(BJ)": 8.09}, "Hartree–Fock_orbitals_[binding_eV,kinetic_eV,electrons]": [[7.9, 54.7, 2], [9.4, 53.6, 2], [9.5, 31.1, 2], [10.0, 72.3, 2], [12.1, 31.5, 2], [13.5, 119.5, 4, "moved to the ionisation energy"], [14.0, 71.4, 4], [14.6, 47.0, 2], [14.7, 41.8, 2], [14.9, 63.7, 2], [15.0, 94.6, 2], [15.4, 53.7, 2], [15.4, 64.3, 2], [15.7, 82.7, 2], [16.6, 53.9, 2], [18.4, 40.8, 2], [19.4, 36.5, 2], [19.9, 45.8, 2], [20.4, 38.1, 4], [23.1, 36.5, 2], [26.4, 41.5, 6], [30.1, 40.1, 2], [32.4, 38.6, 2], [81.0, 115.2, 6], [124.3, 60.7, 2], [305.6, 435.9, 18]], "BEB_cross_section_Å²": {"8 eV": 0.287, "10 eV": 1.21, "12 eV": 2.61, "15 eV": 4.78, "20 eV": 9.01, "30 eV": 15.7, "50 eV": 21.9, "70 eV": 23.7, "100 eV": 23.6, "200 eV": 19.6, "500 eV": 12.0, "1000 eV": 7.44}, "its_peak": {"eV": 82, "Å²": 23.8}, "BEB_rate_coefficient_for_Maxwellian_electrons_m³_per_s": {"kT = 2 eV": {"value": 1.5e-15, "with_the_methods'_highest_and_lowest_ionisation_energies": [1e-15, 1.6e-15]}, "kT = 3 eV": {"value": 8e-15, "with_the_methods'_highest_and_lowest_ionisation_energies": [6.3e-15, 8.2e-15]}, "kT = 5 eV": {"value": 3.9e-14, "with_the_methods'_highest_and_lowest_ionisation_energies": [3.4e-14, 3.9e-14]}, "kT = 10 eV": {"value": 1.7e-13, "with_the_methods'_highest_and_lowest_ionisation_energies": [1.6e-13, 1.7e-13]}}, "on_G₀W₀'s_levels": {"G₀W₀_levels_[binding_eV,kinetic_eV,electrons,make-up]": [[7.2, 81.1, 2, "67% C 2p, 26% Co 3d"], [7.6, 182.1, 2, "85% Co 3d"], [8.1, 107.1, 2, "53% C 2p, 43% Co 3d"], [8.6, 104.7, 2, "52% C 2p, 44% Co 3d"], [8.7, 151.5, 2, "67% Co 3d, 28% C 2p"], [9.1, 120.0, 2, "51% Co 3d, 45% C 2p"], [9.5, 82.0, 2, "63% C 2p, 32% Co 3d"], [11.3, 32.9, 2, "84% C 2p"], [12.7, 37.6, 2, "72% C 2p, 22% H 1s"], [12.9, 32.8, 2, "60% C 2p, 36% H 1s"], [13.1, 37.8, 4, "76% C 2p"], [13.6, 29.1, 2, "87% C 2p"], [13.6, 35.0, 2, "68% C 2p, 27% H 1s"], [13.9, 40.1, 4, "66% C 2p, 26% H 1s"], [14.8, 32.1, 2, "71% C 2p, 20% H 1s"], [16.6, 29.7, 2, "64% C 2p, 26% H 1s"], [17.4, 35.9, 2, "36% C 2p, 34% H 1s"], [17.6, 30.1, 2, "53% C 2p, 28% H 1s"], [18.0, 37.3, 4, "48% C 2p, 25% C 2s"], [20.3, 37.6, 2, "38% C 2s, 33% C 2p"], [22.5, 42.7, 6, "56% C 2s, 27% C 2p"], [25.5, 40.8, 2, "66% C 2s"], [27.1, 39.1, 2, "61% C 2s, 25% C 2p"], [67.7, 114.5, 4, "99% Co 3p", "DFT's"], [68.8, 114.0, 2, "99% Co 3p", "DFT's"], [106.1, 60.2, 2, "96% Co 3s", "DFT's"], [279.8, 435.5, 18, "99% C 1s", "DFT's"]], "BEB_cross_section_Å²": {"8 eV": 0.131, "10 eV": 1.0, "12 eV": 2.2, "15 eV": 4.81, "20 eV": 10.1, "30 eV": 18.0, "50 eV": 24.9, "70 eV": 26.7, "100 eV": 26.4, "200 eV": 21.8, "500 eV": 13.3, "1000 eV": 8.22}, "its_peak": {"eV": 80, "Å²": 26.8}, "BEB_rate_coefficient_for_Maxwellian_electrons_m³_per_s": {"kT = 2 eV": 1.2e-15, "kT = 3 eV": 7.5e-15, "kT = 5 eV": 4e-14, "kT = 10 eV": 1.9e-13}, "agreement": "Its first level, at 7.25 eV, is 6% above ωB97M-V's vertical ionisation energy. Its peak is 12% above that on Hartree–Fock's levels, and its rate at kT = 3 eV is 6% below theirs."}, "in_ωB97M-V": {"dipole_moment_D": 0.84, "mean_polarisability_Å³": 18.3}, "atoms_in_ωB97X-D3(BJ)_Å": "Co 0.000 0.000 0.000; C -0.059 -1.743 1.162; C 1.176 -1.039 1.314; C 0.901 0.265 1.820; C -0.520 0.370 1.946; C -1.108 -0.872 1.561; H -0.172 -2.759 0.786; H 2.163 -1.431 1.070; H 1.630 1.040 2.049; H -1.064 1.255 2.274; H -2.174 -1.095 1.544; C -0.649 1.706 -0.824; C -1.140 0.552 -1.501; C -0.166 -0.403 -1.915; C 1.191 -0.100 -1.606; H -1.380 2.321 -0.292; H 0.208 2.265 -1.213; H -2.202 0.293 -1.526; H -0.483 -1.393 -2.256; H 1.916 -0.916 -1.691; H 1.608 0.892 -1.807", "notes_on_the_results": {"doubts": ["The double hybrid lies 1.28 eV outside the other functionals' range for the vertical ionisation energy. Either side may be wrong, as where one determinant describes a species badly.", "In the reference determinant of B2GP-PLYP-D3(BJ), CoCp(C4H6)⁺ at the neutral's structure is a mixture of spins (⟨S²⟩ is 1.48, against 0.75 for a pure doublet), which makes B2GP-PLYP-D3(BJ) less sure."]}, "run_times": ["ωB97X-D3(BJ) relaxations of a neutral species, with its vibrations, and its single points in four functionals and with spin–orbit coupling, and its ions at that structure, its Hartree–Fock orbitals and its dipole in small fields, in PySCF (21 atoms): 1,292 s on 8 vCPUs (AMD EPYC).", "ωB97X-D3(BJ) single points of a neutral and its cation, with the neutral's Hartree–Fock orbitals and G0W0 levels, in PySCF (21 atoms): 315 s on 8 vCPUs (Intel Xeon)."]}